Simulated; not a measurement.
{"material": "amorphous N₃₉Si₃₇H₂₄ at 2.802 g/cm³", "family": "covalent amorphous films", "design": {"base": "Si", "second": "N", "second_percent": 39, "third": "H", "third_percent": 24, "fourth": null, "fourth_percent": 0, "packing": 104}, "nominal_atomic_percent": {"H": 24.0, "N": 39.0, "Si": 37.0}, "method": "One cell of this glass, which learned potentials quenched from the melt and DFT then relaxed. One cell's values scatter about the glass's. Springs hindered gas molecules from forming while it was hot, and where there is Si they also hinder any O from bonding to C or H. The density is an input. So fast a quench leaves far more dangling bonds than a real film has, and the composition may really crystallise or unmix. VASP then calculated the cells in r²SCAN+rVV10 at one k-point, without spin. A cell counts as relaxed if no force is over 0.15 eV/Å. A learned potential proposes how the ions follow a strain or a field, and directions in which it slides are pinned. That can leave one cell's modulus a fifth too high. The moduli are Voigt's averages, an upper bound. Neighbours are counted within 0.4 Å of the sum of their covalent radii but not across four-membered rings, and their means are over the atoms other than hydrogen. The mean bond length averages each kind of bond's median, and leaves out bonds to hydrogen. The formation energy is from the elements' crystals and molecules, whose runs had their own cutoff and k-meshes, with no correction. The electrons' responses are plain r²SCAN's. The spectrum is of independent electrons on a finer mesh, with the empty bands raised by HSE06's shift. The index is at 633 nm, from ε∞ in a finite field, with that spectrum's dispersion. A defect's absorption can pull a cell's index below √ε∞.", "check_against_measurements": {"summary": "Against measurements on deposited films, at their measured densities, this method's mean error, and its root-mean-square error in a change, were: Young's modulus 15% high and 31% (9 cases, and 4 with no value); index 31% high and 76% (10 cases, and 7 with no value); dielectric constant κ 4% low and 23% (13 cases, and 1 with no value). Over amorphous materials of all sorts, they were 1% high and 2% for 50 bond lengths, and 1% high and 13% for 53 coordination numbers. The index did no better than predicting no change. No formation energy or thermal conductivity was compared.", "properties": {"Young's modulus": {"bar": "missed, with an error in a change of 31%, against a bar of 22% and 143% for predicting no change", "least_change_taken_as_resolved": "37%"}, "dielectric constant κ": {"bar": "missed, with an error in a change of 23%, against a bar of 15% and 40% for predicting no change", "least_change_taken_as_resolved": "27%"}, "mean bond length": {"bar": "missed, with an error in a change of 2.7% among films, against a bar of 2% and 22% for predicting no change", "least_change_taken_as_resolved": "4%"}, "mean coordination number": {"bar": "missed, with an error in a change of 13% (15% among films), against a bar of 10% and 69% for predicting no change", "least_change_taken_as_resolved": "17%"}}, "failed": {"refractive index": "an error in a change of 76%, against a bar of 3.5% and 18% for predicting no change"}}, "atoms_in_the_cell": {"H": 29, "N": 47, "Si": 45}, "density_g_per_cm3": 2.802, "youngs_modulus_gpa": 227.145, "mean_coordination": 3.62, "mean_bond_length_angstrom": 1.774, "formation_energy_ev_per_atom": -0.725, "pressure_gpa": 3.892, "static_dielectric_constant": 8.209, "refractive_index": 2.132, "bulk_modulus_gpa": 154.235, "shear_modulus_gpa": 90.529, "electronic_dielectric_constant": 4.359, "hse06_gap_between_levels_at_gamma_ev": 3.048, "failures": [], "structure_from_the_learned_potential": {"cubic_cell_side_angstrom": 10.496, "positions_angstrom": {"H": [[1.684, 2.289, 2.464], [5.899, 4.492, 9.458], [4.706, 2.926, 9.057], [7.643, 4.704, 2.325], [8.002, 4.623, 0.144], [4.263, 1.033, 4.007], [8.989, 2.671, 0.994], [9.677, 4.702, 2.231], [0.4, 0.418, 3.224], [5.643, 6.658, 7.939], [0.396, 4.382, 4.365], [5.991, 4.667, 1.447], [7.043, 2.84, 10.461], [4.225, 0.212, 5.131], [3.301, 3.707, 0.411], [2.791, 4.0, 4.347], [2.572, 3.916, 9.071], [9.021, 3.164, 9.315], [3.527, 2.276, 5.103], [3.504, 2.019, 1.953], [2.279, 1.326, 4.291], [6.709, 0.692, 1.119], [4.144, 5.216, 8.194], [10.037, 2.629, 3.166], [5.075, 2.055, 0.331], [2.6, 0.128, 2.182], [7.649, 2.803, 2.801], [7.9, 5.109, 8.349], [5.672, 2.512, 2.052]], "N": [[9.213, 0.522, 5.24], [8.823, 0.423, 2.344], [0.127, 6.185, 0.38], [5.287, 9.198, 3.088], [5.105, 7.413, 0.651], [9.671, 5.419, 6.396], [5.669, 3.826, 4.103], [6.709, 9.995, 7.049], [0.073, 7.279, 8.326], [7.908, 8.799, 3.991], [0.43, 1.538, 8.683], [3.956, 10.218, 5.985], [2.884, 7.883, 1.792], [7.997, 7.183, 1.424], [8.306, 1.756, 7.496], [7.993, 7.493, 7.362], [0.593, 3.37, 0.429], [2.086, 9.197, 4.154], [0.536, 4.612, 8.595], [2.557, 6.878, 9.464], [0.625, 0.565, 0.73], [6.746, 1.001, 4.085], [4.452, 9.976, 0.487], [1.751, 4.786, 2.25], [5.792, 2.148, 6.408], [2.525, 7.998, 6.714], [4.411, 8.992, 8.322], [8.62, 0.762, 10.11], [5.726, 8.004, 5.748], [8.21, 3.255, 5.153], [1.137, 0.002, 6.387], [8.747, 6.132, 4.016], [2.027, 5.17, 6.539], [10.034, 8.189, 5.649], [6.0, 0.871, 9.078], [4.22, 5.815, 5.644], [6.086, 6.544, 3.494], [1.613, 9.435, 9.047], [6.876, 8.788, 9.596], [9.409, 9.74, 7.959], [10.47, 7.887, 2.722], [9.789, 8.848, 0.141], [0.271, 2.783, 6.371], [1.926, 6.574, 4.251], [2.9, 1.853, 7.574], [2.664, 1.579, 10.302], [6.857, 5.421, 5.935]], "Si": [[9.532, 10.442, 0.845], [1.705, 4.888, 3.937], [1.507, 0.443, 9.773], [3.716, 4.693, 6.878], [3.279, 2.655, 9.082], [10.464, 3.247, 9.385], [1.816, 0.237, 3.428], [6.757, 7.319, 0.077], [6.592, 2.57, 4.893], [8.168, 0.008, 3.909], [9.268, 0.908, 8.59], [7.689, 8.995, 8.079], [10.061, 9.831, 6.157], [1.739, 7.853, 3.121], [9.169, 2.129, 5.995], [3.304, 4.712, 1.505], [9.721, 7.48, 1.176], [9.34, 7.757, 4.092], [8.886, 2.197, 2.35], [7.154, 5.256, 9.609], [0.334, 4.783, 1.353], [1.453, 2.049, 1.052], [3.468, 6.748, 0.509], [2.669, 6.58, 5.762], [1.304, 1.558, 7.09], [5.356, 0.454, 3.182], [9.59, 7.047, 6.929], [6.241, 8.174, 4.099], [0.914, 6.154, 9.322], [5.148, 9.28, 6.73], [6.519, 6.841, 6.782], [2.838, 8.282, 8.422], [5.222, 3.85, 2.421], [8.405, 5.004, 5.318], [4.42, 1.093, 1.217], [0.001, 8.788, 9.074], [4.079, 2.509, 6.432], [5.6, 5.427, 4.752], [6.65, 1.158, 7.498], [2.431, 9.462, 5.801], [0.522, 4.476, 6.877], [5.38, 9.761, 9.541], [7.017, 1.389, 10.372], [7.583, 6.095, 2.712], [4.451, 8.677, 1.651]]}}, "structure_relaxed_by_dft": {"cubic_cell_side_angstrom": 10.496, "positions_angstrom": {"H": [[1.872, 2.367, 2.455], [5.779, 4.524, 9.532], [4.694, 2.913, 9.136], [7.438, 4.691, 2.243], [7.933, 4.593, 0.14], [4.249, 1.126, 3.9], [8.996, 2.686, 0.98], [9.665, 4.709, 2.212], [0.363, 0.553, 3.268], [5.616, 6.603, 7.897], [0.374, 4.453, 4.358], [5.868, 4.018, 1.376], [7.035, 2.858, 10.434], [4.205, 0.207, 5.038], [3.354, 3.794, 0.476], [2.753, 3.953, 4.346], [2.497, 3.822, 9.186], [9.043, 3.239, 9.345], [3.574, 2.233, 5.114], [3.827, 2.331, 2.136], [2.283, 1.347, 4.384], [6.675, 0.719, 1.135], [4.096, 5.131, 8.192], [10.054, 2.642, 3.137], [5.09, 2.044, 0.409], [2.623, 0.267, 2.247], [7.641, 2.819, 2.79], [7.786, 5.02, 8.325], [5.72, 2.082, 2.385]], "N": [[9.227, 0.525, 5.214], [8.798, 0.445, 2.364], [0.128, 6.207, 0.371], [5.31, 9.274, 3.032], [5.117, 7.401, 0.642], [9.674, 5.451, 6.392], [5.658, 3.767, 4.091], [6.709, 10.006, 7.023], [0.06, 7.405, 8.358], [7.906, 8.783, 3.96], [0.533, 1.729, 8.702], [3.952, 10.241, 5.914], [2.893, 7.943, 1.784], [7.982, 7.152, 1.392], [8.431, 1.688, 7.565], [7.959, 7.45, 7.314], [0.634, 3.414, 0.431], [2.023, 9.246, 4.15], [0.556, 4.704, 8.581], [2.591, 6.873, 9.447], [0.587, 0.642, 0.854], [6.723, 0.955, 4.134], [4.519, 9.938, 0.396], [1.752, 4.857, 2.264], [5.854, 2.167, 6.463], [2.543, 8.011, 6.703], [4.479, 8.971, 8.247], [8.593, 0.766, 10.137], [5.715, 8.02, 5.699], [8.229, 3.239, 5.189], [1.114, 0.019, 6.435], [8.702, 6.1, 3.977], [2.044, 5.158, 6.483], [10.029, 8.173, 5.621], [6.025, 0.866, 9.071], [4.242, 5.799, 5.642], [6.044, 6.559, 3.461], [1.787, 9.421, 9.085], [6.917, 8.766, 9.548], [9.322, 9.677, 7.805], [10.468, 7.841, 2.732], [9.778, 8.842, 0.196], [0.303, 2.81, 6.358], [1.987, 6.599, 4.235], [2.956, 1.869, 7.58], [2.704, 1.504, 10.422], [6.842, 5.405, 5.872]], "Si": [[9.514, 10.446, 0.852], [1.707, 4.909, 3.952], [1.25, 0.377, 9.777], [3.715, 4.661, 6.845], [3.271, 2.598, 9.145], [10.49, 3.33, 9.376], [1.775, 0.314, 3.467], [6.764, 7.321, 0.041], [6.613, 2.546, 4.913], [8.154, 0.005, 3.916], [9.467, 0.745, 8.707], [7.696, 8.972, 7.998], [10.03, 9.818, 6.142], [1.735, 7.882, 3.115], [9.195, 2.112, 6.044], [3.337, 4.799, 1.577], [9.711, 7.477, 1.173], [9.327, 7.725, 4.08], [8.881, 2.209, 2.342], [7.081, 5.224, 9.605], [0.348, 4.821, 1.352], [1.443, 2.08, 1.091], [3.455, 6.783, 0.506], [2.699, 6.597, 5.753], [1.337, 1.603, 7.111], [5.344, 0.57, 3.075], [9.599, 7.086, 6.961], [6.229, 8.2, 4.055], [0.899, 6.253, 9.307], [5.159, 9.312, 6.67], [6.483, 6.813, 6.73], [2.899, 8.292, 8.422], [5.011, 3.493, 2.483], [8.411, 4.996, 5.317], [4.208, 1.033, 1.03], [0.035, 9.029, 9.11], [4.141, 2.474, 6.435], [5.585, 5.394, 4.687], [6.754, 1.157, 7.527], [2.404, 9.487, 5.806], [0.524, 4.508, 6.871], [5.438, 9.739, 9.466], [7.013, 1.403, 10.378], [7.523, 6.075, 2.677], [4.48, 8.708, 1.615]]}}, "run_times": ["melt and quenches on learned NEPs in LAMMPS, and an anneal on PET-MAD-S 1.6, 6 runs (120 to 121 atoms): 3,690 to 3,866 s each on 4 vCPUs (Intel Xeon).", "r²SCAN+rVV10 relaxation in VASP, 5 runs (120 to 121 atoms): 420 to 1,811 s each on 16 vCPUs (AMD EPYC).", "r²SCAN response to a field in VASP, 4 runs (120 to 121 atoms): 717 to 1,228 s each on 16 vCPUs (AMD EPYC).", "r²SCAN+rVV10 force constants in VASP, 4 runs (120 to 121 atoms): 437 to 1,048 s each on 16 vCPUs (AMD EPYC, Intel Xeon).", "r²SCAN+rVV10 elastic constants in VASP, 5 runs (120 to 121 atoms): 837 to 1,407 s each on 16 vCPUs (AMD EPYC).", "HSE06 levels in VASP, 4 runs (120 to 121 atoms): 96 to 129 s each on 16 vCPUs (AMD EPYC, Intel Xeon).", "r²SCAN optical spectrum in VASP, 4 runs (120 to 121 atoms): 371 to 505 s each on 16 vCPUs (AMD EPYC, Intel Xeon)."]}